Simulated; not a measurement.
{"material": "LaPb3", "space_group": "Pm-3m (221)", "method": "Plane-wave PAW DFT in our DFT code, on a perfect, fully ordered crystal, which may really be disordered, or stable only at another pressure or temperature. The main method, r²SCAN, relaxed it at 0 K within its space group, and searched its primitive cell for a lower electronic or magnetic state. Its Fermi surface is in r²SCAN, PBEsol, LAK (the meta-GGA of Lebeda, Aschebrock and Kümmel), HSE06 and r²SCAN with spin–orbit coupling, all from that structure and any moments, with no further search. Spin–orbit coupling is left out unless it's named. The interpolated bands were cut into sheets at a row of energies, for a thermal mean at 295 K, and Chambers's formula was summed over the electrons' semiclassical orbits on them, without magnetic breakdown. Except in any section on phonons, the scattering isn't calculated. Every state is assumed to have either the same mean free path λ or the same relaxation time, whose size then cancels from the weak-field Hall coefficient. In r²SCAN, PBEsol, LAK and HSE06 the sheets are the program's coarser ones, since the run with the usual ones failed. The Hall tensors for assumed scattering in r²SCAN, PBEsol, LAK and HSE06, at 295 K, and any bands' parts of them, come instead from further runs, in which our own code summed the weak-field limit of Chambers's formula over the sheets' triangles, with no orbits. Those sheets were cut at the usual accuracy.", "definitions": "The Hall tensor R is that of E = (R B) × J, and is negative for electrons. Its mean is a third of its trace. The Hall density is 1/|eR|, from that mean, and counts the carriers only for a single round pocket. ρλ is the resistivity times an equal path, and its mean is that of the mean conductivity. The Hall mobility is the size of the mean R over the mean resistivity, so in an anisotropic metal it mixes directions. It's left out where the anisotropy is extreme, or puts it above the mobility for every choice of axes. The ballistic conductance is per area of the named plane. x lies along a, y in the plane of a and b, and z at right angles to both.", "tests": "Our tests, as shares of a Hall tensor's largest component (or of 0.5e-10 m³/C, if that is more), for assumed scattering: in the main method, finer meshes and sheets moved about 4,000 metals' tensors at 0 K by a median 0.3%, about one in 100 by over 10%, and the worst by 56%. Our own sum over the triangles stands in for the orbits where the usual sheets failed, where ρλ differs over tenfold between directions, or where the tensors at 0 and 295 K lie very far apart. In PBEsol, VASP with BoltzTraP2 repeated 131 cells of up to 8 atoms within a median 2.5% for equal paths and 5% for equal times, though a tenth were over about 20% off, and the worst 73%. The finer settings moved the mean transverse magnetoresistance at 100 T nm by a median 0.3% of itself and up to 20%, where it's over 0.001%. HSE06's k-mesh is twice as coarse as the others', and neither it nor the phonons' meshes were tested.", "lab_check": "Our Hall coefficients missed their lab check, which was fixed beforehand for equal paths. In 15 nonmagnetic compounds at room temperature, two of them silicides and none an aluminide, the main method's differed from the measured ones by a median 59%, with one sign wrong, and 5 of 14 elements' signs were wrong too. For equal times the compounds' differed by 57%, with no sign wrong. With the phonons' own scattering they differed by 39%, with no sign wrong, in the 14 that gave a value. Most of the measurements are of films or were read off figures, and three doubtful ones were left out. Other studies of three of our worst misses, which we looked for only afterwards, differ from those used by up to tenfold and lie nearer to ours, so these figures may overstate our errors up to twofold.", "series": ["Crystals in Pm-3m with 3 Pb and 1 X in the primitive cell: Hall coefficients", "Crystals in Pm-3m with 1 La and 3 X in the primitive cell: Hall coefficients"], "doubts": ["Some of these results are doubtful; see the notes after them."], "with_the_phonons'_scattering": {"method": "The linearised Boltzmann equation was solved at 295 K, at each functional's own 0 K lattice and without spin–orbit coupling, with harmonic phonons and their couplings from density-functional perturbation theory. It leaves out thermal expansion, anharmonicity, defects and all other scattering. The mean free path is ρλ over the resistivity, averaged over three axes.", "doubts": ["Some of these results are doubtful; see the notes after them."], "by_method": {"r²SCAN": {"Hall_coefficient_1e-10_m3_C": -0.108, "resistivity_uohm_cm": 23.9, "mean_free_path_nm": 4.44, "Hall_mobility_cm2_V_s": 0.45, "cell_lengths_A": [4.949, 4.949, 4.949]}, "PBEsol": {"Hall_coefficient_1e-10_m3_C": 0.048, "resistivity_uohm_cm": 18.0, "mean_free_path_nm": 5.84, "cell_lengths_A": [4.882, 4.882, 4.882]}, "RPBE": {"Hall_coefficient_1e-10_m3_C": 0.022, "resistivity_uohm_cm": 24.8, "mean_free_path_nm": 4.46, "cell_lengths_A": [5.038, 5.038, 5.038]}}, "the_resistivity's_lab_check": "This method missed its lab check. At room temperature the main method differed from the measured phonon-limited resistivities of 10 compounds by a factor of 1.6 on average (7 too low). Studies of one compound can differ by 70%. It differed from 16 less certain values, most of which include defects' resistance, by a factor of 1.9 on average (15 too low).", "notes_on_the_results": {"doubts": ["In r²SCAN, PBEsol and RPBE the program puts the Hall tensor's numerical error at over 5%."]}}, "Hall_coefficient_at_295_K_for_assumed_scattering_1e-10_m3_C": {"r²SCAN": {"equal_mean_free_paths": 0.788, "equal_relaxation_times": -0.192}, "PBEsol": {"equal_mean_free_paths": 1.28, "equal_relaxation_times": -0.023}, "LAK": {"equal_mean_free_paths": 0.74, "equal_relaxation_times": -0.187}, "HSE06": {"equal_mean_free_paths": 1.35, "equal_relaxation_times": 0.106}, "r²SCAN with spin–orbit coupling": {"equal_mean_free_paths": 6.51, "equal_relaxation_times": 3.81}}, "its_mean_for_equal_paths": {"sign": "All 5 methods with a value have it positive, though they share that assumption.", "range_across_methods_1e-10_m3_C": 5.77, "as_percent_of_their_mean_size": 270.0, "equal_times_give_the_opposite_sign_in": ["r²SCAN", "LAK"]}, "by_band_in_r²SCAN_for_equal_paths": {"about": "The bands near the Fermi level, upwards in energy, but for those with next to no part. Two that a screw axis sticks together on a face of the zone count as one.", "bands": [{"percent_of_the_conductivity": 2.4, "part_of_the_mean_Hall_coefficient_1e-10_m3_C": 0.235}, {"percent_of_the_conductivity": 94.5, "part_of_the_mean_Hall_coefficient_1e-10_m3_C": 1.59}, {"percent_of_the_conductivity": 3.2, "part_of_the_mean_Hall_coefficient_1e-10_m3_C": -1.04}]}, "magnetoresistance": {"about": "The rise of the resistivity in a field, in % and to no finer than 0.001, for equal paths. It depends only on the field times the path. A mean is over fields and currents along x, y and z. These values have no lab check.", "transverse_mean": {"r²SCAN": {"100 T nm": 2.9, "1000 T nm": 55.0}, "PBEsol": {"100 T nm": 2.9, "1000 T nm": 53.0}, "LAK": {"100 T nm": 2.8, "1000 T nm": 54.0}, "HSE06": {"100 T nm": 2.8, "1000 T nm": 53.0}, "r²SCAN with spin–orbit coupling": {"100 T nm": 1.4, "1000 T nm": 31.0}}, "longitudinal_mean": {"r²SCAN": {"100 T nm": 1.9, "1000 T nm": 30.0}, "PBEsol": {"100 T nm": 2.1, "1000 T nm": 37.0}, "LAK": {"100 T nm": 1.8, "1000 T nm": 28.0}, "HSE06": {"100 T nm": 2.0, "1000 T nm": 35.0}, "r²SCAN with spin–orbit coupling": {"100 T nm": 1.2, "1000 T nm": 25.0}}}, "Fermi_surface": {"r²SCAN": {"rho_lambda_1e-16_ohm_m2": 10.6, "mean_speed_1e5_m_s": 9.46, "ballistic_conductance_1e15_S_m2": {"(001)": 0.713, "(110)": 0.699, "(111)": 0.693}}, "PBEsol": {"rho_lambda_1e-16_ohm_m2": 10.8, "mean_speed_1e5_m_s": 8.84, "ballistic_conductance_1e15_S_m2": {"(001)": 0.708, "(110)": 0.692, "(111)": 0.681}}, "LAK": {"rho_lambda_1e-16_ohm_m2": 10.6, "mean_speed_1e5_m_s": 9.61, "ballistic_conductance_1e15_S_m2": {"(001)": 0.713, "(110)": 0.7, "(111)": 0.695}}, "HSE06": {"rho_lambda_1e-16_ohm_m2": 10.7, "mean_speed_1e5_m_s": 10.6, "ballistic_conductance_1e15_S_m2": {"(001)": 0.712, "(110)": 0.696, "(111)": 0.687}}, "r²SCAN with spin–orbit coupling": {"rho_lambda_1e-16_ohm_m2": 13.0, "mean_speed_1e5_m_s": 6.53, "ballistic_conductance_1e15_S_m2": {"(001)": 0.584, "(110)": 0.572, "(111)": 0.566}}}, "at_0_K": {"Hall_coefficient_1e-10_m3_C": {"r²SCAN": {"equal_mean_free_paths": 1.46, "equal_relaxation_times": -0.156}}, "largest_change_of_a_component_with_finer_meshes_and_sheets_in_r²SCAN": {"equal_mean_free_paths": {"1e-10_m3_C": 0.003, "percent_of_the_largest_component": 0.2}, "equal_relaxation_times": {"1e-10_m3_C": 0.001, "percent_of_the_largest_component": 0.4}}}, "copper_calculated_likewise": {"Hall_coefficient_at_295_K_1e-10_m3_C": {"with_the_phonons'_scattering": {"r²SCAN": -0.399, "PBEsol": -0.389, "RPBE": -0.477}, "equal_mean_free_paths": {"r²SCAN": -0.357, "PBEsol": -0.358, "LAK": -0.35, "HSE06": -0.375}, "equal_relaxation_times": {"r²SCAN": -0.452, "PBEsol": -0.453, "LAK": -0.444, "HSE06": -0.472}}, "transverse_magnetoresistance_at_100_T_nm_percent": {"r²SCAN": 0.027, "PBEsol": 0.027, "LAK": 0.027, "HSE06": 0.028}}, "structure_in_r²SCAN": {"conventional_cell": {"lengths_A": [4.9487, 4.9487, 4.9487], "angles_deg": [90.0, 90.0, 90.0]}, "primitive_vectors_A": [[4.9487, 0.0, 0.0], [0.0, 4.9487, 0.0], [0.0, 0.0, 4.9487]], "fractional_sites": [["La", 0.0, 0.0, 0.0], ["Pb", 0.0, 0.5, 0.5], ["Pb", 0.5, 0.0, 0.5], ["Pb", 0.5, 0.5, 0.0]]}, "notes_on_the_results": {"doubts": ["The mean Hall coefficient's sign depends on the scattering: r²SCAN's for equal paths is the opposite of that for equal times and the phonons' own scattering in r²SCAN, and so may be wrong."]}, "run_times": ["r²SCAN relaxation of the crystal, with a search for lower electronic states, in our DFT code (4 atoms): 17 s on 32 vCPUs (AMD EPYC).", "r²SCAN Fermi sheets at 295 K, with their orbits in a magnetic field, in our DFT code, in which at least one calculation stopped for want of memory: 27 s on 16 vCPUs (Intel Xeon).", "r²SCAN Fermi sheets at 295 K, with their orbits in a magnetic field, in our DFT code (4 atoms): 155 s on 16 vCPUs (Intel Xeon).", "r²SCAN Fermi sheets at 0 K, with their orbits in a magnetic field, in our DFT code, 2 runs (4 atoms): 29 to 105 s each on 16 vCPUs (AMD EPYC, Intel Xeon).", "PBEsol Fermi sheets at 295 K, with their orbits in a magnetic field, in our DFT code, in which at least one calculation stopped for want of memory, 2 runs: 17 to 30 s each on 16 vCPUs (AMD EPYC, AMD EPYC 9755).", "PBEsol Fermi sheets at 295 K, with their orbits in a magnetic field, in our DFT code (4 atoms): 76 s on 32 vCPUs (AMD EPYC).", "LAK Fermi sheets at 295 K, with their orbits in a magnetic field, in our DFT code, in which at least one calculation stopped for want of memory: 28 s on 16 vCPUs (AMD EPYC 9755).", "LAK Fermi sheets at 295 K, with their orbits in a magnetic field, in our DFT code (4 atoms): 68 s on 16 vCPUs (Intel Xeon).", "HSE06 Fermi sheets at 295 K, with their orbits in a magnetic field, in our DFT code, in which at least one calculation stopped for want of memory: 31 s on 16 vCPUs (AMD EPYC 9755).", "HSE06 Fermi sheets at 295 K, with their orbits in a magnetic field, in our DFT code (4 atoms): 120 s on 16 vCPUs (Intel Xeon).", "r²SCAN with spin–orbit coupling Fermi sheets at 295 K, with their orbits in a magnetic field, in our DFT code (4 atoms): 159 s on 16 vCPUs (Intel Xeon).", "r²SCAN phonons and their Hall coefficient, in our DFT code (4 atoms): 274 s on 32 vCPUs (AMD EPYC).", "PBEsol relaxation of the crystal, with a search for lower electronic states, in our DFT code (4 atoms): 12 s on 32 vCPUs (AMD EPYC).", "PBEsol phonons and their Hall coefficient, in our DFT code (4 atoms): 381 s on 32 vCPUs (Intel Xeon).", "RPBE relaxation of the crystal, with a search for lower electronic states, in our DFT code (4 atoms): 12 s on 32 vCPUs (AMD EPYC).", "RPBE phonons and their Hall coefficient, in our DFT code (4 atoms): 222 s on 32 vCPUs (AMD EPYC).", "r²SCAN Fermi sheets at 295 K, for the sum over their triangles, in our DFT code (4 atoms): 964 s on 16 vCPUs (Intel Xeon).", "PBEsol Fermi sheets at 295 K, for the sum over their triangles, in our DFT code (4 atoms): 646 s on 16 vCPUs (Intel Xeon 6975P-C).", "LAK Fermi sheets at 295 K, for the sum over their triangles, in our DFT code (4 atoms): 574 s on 16 vCPUs (Intel Xeon).", "HSE06 Fermi sheets at 295 K, for the sum over their triangles, in our DFT code (4 atoms): 547 s on 16 vCPUs (Intel Xeon)."]}